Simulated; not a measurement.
{"formula": "Cu2MnGeS4", "space_group": "Pmn2_1", "property": "altermagnetism and spin splitting", "method": {"name": "r²SCAN", "program": "dft", "known_error": "Its classing of a given order agreed with a second analysis for all 137 antiferromagnets in our tests, so it is as sure as the calculated order and structure."}, "notes": ["In the calculated order, spins are opposed in half of the Mn–Mn pairs at 5.32 Å and in all at 6.22 Å. The real crystal's pattern can be another.", "The remaining notes are on the crystal's structure and ground state.", "r²SCAN can choose the wrong magnetic order, or give one to a crystal that really has none."], "caution": "The crystal's structure or ground state is in some doubt; see the notes after the results.", "values": {"is_altermagnet": false, "largest_spin_moment_within_a_sphere_μB": 4.15, "best_other_order_less_best_altermagnet_meV_per_magnetic_atom": -5.4}, "measured": ["Measured: ordered moment 4.3 μB (for Mn, neutron diffraction)."], "structure": {"cell": {"a": 7.569, "b": 6.467, "c": 6.216}, "sites": [["Cu", "4b", 0.2496, 0.1734, 0], ["Mn", "2a", 0, 0.3399, 0.494], ["Ge", "2a", 0, 0.6731, 0.9935], ["S", "2a", 0, 0.343, 0.8823], ["S", "2a", 0, 0.6866, 0.3552], ["S", "4b", 0.2385, 0.8402, 0.8669]], "relaxed_in": "r²SCAN", "starting_structure": "a calculated one from the Materials Project"}, "ground_state": {"method": "r²SCAN", "program": "dft", "energy_above_hull_meV_per_atom": 0, "magnetic_order": "antiferromagnetic"}, "notes_on_the_results": {"notes": ["It isn't an altermagnet, since a translation takes one spin's atoms to the other's, which makes the two spins' bands the same at every k-point. Of the orders that were searched, the best altermagnet lies 5.4 meV per Mn higher. That compares the best order of each sort on the structure and k-points of the search's rougher runs, and so leaves out what each gains by relaxing.", "The remaining notes are on the crystal's structure and ground state.", "Without a U, the gap in r²SCAN of a compound with moments on an open d shell can be several times too narrow."]}}